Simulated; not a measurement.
{"formula": "Ru2Ir", "space_group": "Pnma", "property": "Bader charges", "method": {"name": "r²SCAN, with Bader's analysis of the density", "program": "our DFT code", "known_error": "In our tests on over 100 crystals, our DFT code's and VASP's mean charges of an element differed by 0.01 e in the median, and by about 0.3 e at most, in perchlorates, where our DFT code's match a calculation with all the electrons."}, "notes": ["A Bader charge is not an oxidation state: in a salt it's usually smaller, and in an alloy it also counts how the atoms share the space.", "Our own script averages the atoms' charges, and gives any maximum of the density on a bond between two like atoms of a non-metal or metalloid to those atoms.", "Electrons between the atoms, as in an electride, count as an atom's unless the density has a maximum there.", "The values leave out spin–orbit coupling."], "structure": {"cell": {"a": 4.704, "b": 4.294, "c": 8.149}, "sites": [["Ru", "4c", 0.166, 0.25, 0.0002], ["Ru", "4c", 0.1676, 0.25, 0.3337], ["Ir", "4c", 0.167, 0.25, 0.666]], "relaxed_in": "r²SCAN", "starting_structure": "a calculated one from the Alexandria database"}, "values": {"mean_charges_e": {"Ru": 0.16, "Ir": -0.33}, "mean_basin_volumes_Å3": {"Ru": 13.0, "Ir": 15.1}}, "ground_state": {"method": "r²SCAN", "program": "our DFT code", "energy_above_hull_meV_per_atom": 0, "magnetic_order": "none"}, "run_times": {"this_property": ["Our DFT code, r²SCAN single point with Bader charges (12 atoms, 540 k-points): 79 s on 4 vCPUs (Intel Xeon)."]}}